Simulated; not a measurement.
{"formula": "Ru2TiSn", "space_group": "Fm-3m", "property": "surface energy and band edges", "of": {"face": "(1 1 1)", "terminations": ["Sn, with Ru at 0.90 Å beneath it as cut", "Ru, with Ti at 0.90 Å beneath it as cut"]}, "method": {"name": "r²SCAN on a slab, with HSE06 for the band edges that are marked so", "program": "dft", "known_error": "We haven't tested such a face's values against measurement."}, "notes": ["The surface stress is rough: in our test on one face of a metal, it went from 0.8 to 1.9 N/m with the mesh and the thickness.", "The cut breaks 23.6 Ru–Sn (2.71 Å), 17.7 Ti–Sn (3.13 Å) and 11.8 Ru–Ti (2.71 Å) bonds per nm², besides 17.7 Ru–Ru (3.13 Å) contacts, for the two new faces together.", "The slab's two sides differ, so its energy and stress are their means, and any pair of numbers is in the order of the terminations.", "The slab is bare and stoichiometric. A learned potential (PET-OMat) chose its cut and starting positions, from which r²SCAN relaxed it, with its middle held. A reconstruction may have been missed.", "The values leave out spin–orbit coupling.", "The remaining notes are on the crystal's structure and ground state.", "In an intermetallic compound, boride, carbide or silicide of a transition metal, the gap in r²SCAN can be too wide as well as too narrow."], "caution": "Some of these results are doubtful; see the notes after them.", "structure": {"cell": {"a": 6.252}, "sites": [["Ru", "8c", 0.25, 0.25, 0.25], ["Ti", "4a", 0, 0, 0], ["Sn", "4b", 0.5, 0.5, 0.5]], "relaxed_in": "r²SCAN", "starting_structure": "a calculated one from the Materials Cloud three-dimensional crystals database, as copied in the data set Massive Atomic Diversity", "slab": {"atoms": 24, "thickness_A": 21.7, "surface_cell": {"a": 4.42, "b": 4.42, "gamma": 120.0}}}, "values": {"mean_surface_energy_J_per_m2": 2.83, "ionisation_energy_eV": null, "electron_affinity_eV": null, "mean_tensile_surface_stress_averaged_over_directions_N_per_m": 3.3, "outer_atoms_move_out_from_slab_middle_A": [{"Sn": -0.02}, {"Ru": -0.14}]}, "ground_state": {"method": "r²SCAN", "program": "dft", "energy_above_hull_meV_per_atom": 0, "magnetic_order": "none"}, "notes_on_the_results": {"notes": ["Once relaxed, the slab seems to have an electric field inside, which tilts its levels from one face to the other. So its levels are unreliable, and aren't given as values.", "The slab has no gap, because its faces have states of their own or charge passes between them. Moments or a larger reconstruction could open a gap and lower the energy.", "Another cut of this face gives 2.74 J/m², as the mean of its two sides.", "Another cut of this face gives 2.74 J/m²."]}, "run_times": {"this_property": ["The learned potential PET-OMat, first guess at the structure, which DFT may not use (4 atoms): 11 s on 4 vCPUs (Intel Xeon).", "The learned potential PET-OMat, screening and relaxations of candidate slabs, 3 runs (at most 128 atoms): from 24 s (1 face) to 77 s (8 faces) on 16 vCPUs, summing to 2.2 min.", "r²SCAN relaxation in a fixed cell, 17 runs (cell with vacuum): from 9 s (28 atoms, 20 k-points, 4 steps) to 4.7 min (48 atoms, 45 k-points, 7 steps) on 16 vCPUs, summing to 15 min.", "r²SCAN relaxation in a fixed cell (16 atoms, 25 k-points, cell with vacuum, 6 steps): 20 s on 4 vCPUs (AMD EPYC).", "r²SCAN single point, 18 runs: from 16 s (16 atoms, 169 k-points, cell with vacuum) to 4.3 min (48 atoms, 104 k-points, cell with vacuum) on 16 vCPUs, summing to 18 min.", "r²SCAN single point, 14 runs: from 8 s (4 atoms, 490 k-points) to 82 s (32 atoms, 15 k-points, cell with vacuum) on 4 vCPUs (AMD EPYC), summing to 6.9 min.", "HSE06 single point (4 atoms, 6×6×6 k-mesh): 5 s on 16 vCPUs (AMD EPYC).", "HSE06 single point with band energies (4 atoms, 6×6×6 k-mesh, bands at 2 k-points): 9 s on 16 vCPUs (Intel Xeon).", "r²SCAN single point with band energies, 2 runs (4 atoms, bands at 1 k-point): 4 s (6×6×6 k-mesh) and 5 s (7×7×7 k-mesh) on 4 vCPUs (AMD EPYC).", "HSE06 single point, 6 runs (cell with vacuum): from 51 s (16 atoms, 25 k-points) to 5.7 min (40 atoms, 16 k-points) on 16 vCPUs, summing to 15 min.", "Together these used 14 vCPU-hours.", "These runs were for 6 cuts of its faces together."]}}